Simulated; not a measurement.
{"material": "A free film of tetragonal (P4₂/nmc) Hf0.5Zr0.5O2 with (001) faces, 6 layers of cations thick, with its lattice free, bare", "series": ["A free film of tetragonal (P4₂/nmc) Hf0.5Zr0.5O2 with (001) faces, 6 layers of cations thick, bare. What changes is the strain.", "A free film of a compound in the phase tetragonal (P4₂/nmc) with (001) faces, 6 layers of cations thick, with its lattice free, bare. What changes is the compound.", "A free film of Hf0.5Zr0.5O2 with faces that come from the fluorite cube's {100}, 6 layers of cations thick, with its lattice free, bare. What changes is the phase and its face.", "A free film of tetragonal (P4₂/nmc) Hf0.5Zr0.5O2 with (001) faces, with its lattice free, bare. What changes is the thickness."], "method": "Plane-wave PAW DFT in VASP 6.6.1, with static nuclei and a 600 eV cutoff, on a neutral periodic film of Zr6Hf6O24 with 14 Å of vacuum and a dipole correction. It was cut from the crystal's r²SCAN+rVV10 structure (indexed on a cell of 3.580, 3.580 and 5.181 Å at 90.0°, 90.0° and 90.0°), with a face of 5.063 × 5.063 Å at 90.0°. Hf and Zr fill alternate planes, which cross the film. Energies are on a 2×2 k-mesh that is shifted off Γ. Levels are on a 2×2 one with Γ, which can miss a band's edge, and so are HSE06's energies, as differences from r²SCAN+rVV10's. One-shot HSE06 is HSE06's energy and levels on r²SCAN+rVV10's orbitals, without self-consistency. There is no vibrational energy, substrate or electrode. It began as the film that was found at that lattice with the help of the learned potential PET-MAD, whose search is in its own record, and r²SCAN+rVV10 then relaxed its atoms and its face's cell, with steps from PET-MAD. Areas are those before that, and its bonds are compared with the crystal's with that strain undone. That ended out of its phase, so it also freed 1 other form from that lattice. This one ended lowest, and came from another start than the first. The energy gained by freeing the lattice counts from the lower of that start and the first. Every atom was free, with no symmetry. The other functionals' values are single points on that structure and on its crystal's. By our own marks, a film keeps its phase if at most a twentieth of its middle layers' bonds break, as few are new, and as vectors they lie within 0.3 Å of the crystal's on average, and keep 40% of the differences between their lengths. A bond that moves by over 1.2 Å counts as broken.", "known_errors": ["r²SCAN+rVV10's bare surface energies, as means over Wulff shapes, against 17 measured on oxides, nearly all by calorimetry on powders: 28% off on average (our mark is 25%), and 7 are too large in size; the changes between them are 79% off (mark 50%), and 37 of 49 go the right way. This missed our marks. The measurements disagree too: monoclinic ZrO2 has 3.45 J/m² by its heat of solution (Radha et al., 2009), and 1.93 by that of adsorbing water (Drazin and Castro, 2015).", "r²SCAN+rVV10's shifts of the outer atoms, against 18 from diffraction on TiO2, Al2O3, MgO and ZnO: 64% off on average (our mark is 40%), and 12 are too large in size; 16 of 18 have the right sign. This missed our marks.", "The crystals' ionisation energies in HSE06, one-shot or self-consistent, against 9 from photoemission on oxides and GaN: 7% off on average (our mark is 10%), and 3 are too large in size; the changes between them are 71% off (mark 50%), and 24 of 27 go the right way. This missed our marks.", "A search with twice the effort, from another seed, found a lower form, by over 0.02 J/m², in 0 of 40 bare films that keep their phase. The largest gain was 0.00 J/m², or 0% of their mean surface energy.", "The records give the forms so found, but a film with no such start may have missed as much.", "In PBEsol, Quantum ESPRESSO's energies for each area differ from VASP's by 1.1% on average, in 82 of our bare films.", "On average over the 306 of our bare Hf0.5Zr0.5O2 films that had both, one-shot HSE06 differs from self-consistent HSE06 by 0.2% in the energy for each area, +0.05 eV (+0.6%) in the ionisation energy and +0.13 eV (+2.4%) in the gap."], "doubts": ["Some of these results are doubtful; see the notes after them."], "thickness_at_the_crystal's_density_nm": 1.55, "energies": {"about": "The film's energy over that of its crystal, for the area of its two faces, so it's their mean.", "excess_energy_J_per_m2": {"r²SCAN+rVV10": 1.135, "r²SCAN": 0.823, "PBEsol": 0.768, "LDA": 1.104, "one-shot HSE06": 0.629, "HSE06": 0.631, "spread_as_percent_of_the_main_value": 45}, "the_compound's_usual_phase": "monoclinic (P2₁/c)", "the_film's_energy_over_that_phase's_crystal_meV_per_cation": {"r²SCAN+rVV10": 397.3, "r²SCAN": 333.1, "PBEsol": 311.4, "LDA": 378.9, "one-shot HSE06": 293.2, "HSE06": 292.7}, "its_own_crystal's_part_of_that_meV_per_cation": {"r²SCAN+rVV10": 94.5, "r²SCAN": 113.7, "PBEsol": 106.7, "LDA": 84.5, "one-shot HSE06": 125.5, "HSE06": 124.3}}, "r²SCAN+rVV10_stress": {"principal_strains_percent": [8.1, -5.74], "energy_gained_by_freeing_the_lattice_meV_per_cation": 117.2}, "levels_eV": {"the_top's_vacuum_over_the_bottom's": {"r²SCAN+rVV10": 0.0, "r²SCAN": 0.0, "PBEsol": 0.0, "LDA": 0.0, "HSE06": 0.0}, "about_the_edges": "Against the vacuum beside each face. The film's own edges are its last filled and first empty levels, wherever in the film they lie.", "the_film's_own_edges": {"r²SCAN+rVV10": {"top": {"ionisation_energy": 8.33, "electron_affinity": 3.51}, "bottom": {"ionisation_energy": 8.33, "electron_affinity": 3.51}, "gap": 4.82}, "one-shot HSE06": {"top": {"ionisation_energy": 9.11, "electron_affinity": 3.02}, "bottom": {"ionisation_energy": 9.11, "electron_affinity": 3.02}, "gap": 6.09}, "HSE06": {"top": {"ionisation_energy": 9.09, "electron_affinity": 3.12}, "bottom": {"ionisation_energy": 9.09, "electron_affinity": 3.12}, "gap": 5.97}}}, "r²SCAN+rVV10_structure": {"about": "Coordinations are Hoppe's effective ones, with their weighted bond lengths. An anion's charge is Bader's, with its hydrogens'. A face's anions are those down to 1.2 Å under its outer layer of cations.", "space_group_within_0.05_A": "P-1", "its_cut_leaves_two_like_faces": true, "the_crystal": {"coordination": 6.7, "bond_A": 2.15, "bader_charge_e": 2.68, "anions": ["8 O on 4 cations at 2.22 Å, -1.34 e"]}, "layers_of_cations_from_the_top": {"coordination": [5.1, 6.2, 6.5, 6.5, 6.2, 5.1], "bond_A": [2.069, 2.112, 2.121, 2.121, 2.112, 2.069], "bader_charge_e": [2.61, 2.64, 2.65, 2.65, 2.64, 2.61]}, "spacings_between_them_A": [2.429, 2.856, 2.414, 2.856, 2.428], "their_changes_from_the_crystal's_percent": [-6.2, 10.2, -6.8, 10.2, -6.2], "each_face's_anions_and_any_foreign_ones_inside": {"top": ["2 O on 2 cations at 1.98 Å, -1.24 e", "2 O on 4 cations at 2.22 Å, -1.37 e"], "bottom": ["2 O on 2 cations at 1.98 Å, -1.24 e", "2 O on 4 cations at 2.22 Å, -1.37 e"]}, "cell_A": [[5.123, -0.35, 0.0], [-0.351, 5.122, 0.0], [0.0, 0.0, 29.1]], "fractional_positions": {"O": "0.4153 0.0777 0.7586; 0.9168 0.5861 0.7586; 0.4132 0.5796 0.6958; 0.9185 0.0849 0.6955; 0.4102 0.0827 0.6676; 0.9164 0.5872 0.6675; 0.3527 0.6422 0.6052; 0.8539 0.1482 0.6046; 0.3140 0.1807 0.5767; 0.8156 0.6864 0.5761; 0.2500 0.7449 0.5121; 0.7549 0.2473 0.5117; 0.2441 0.2509 0.4883; 0.7490 0.7533 0.4879; 0.1833 0.8118 0.4239; 0.6849 0.3176 0.4233; 0.1450 0.3500 0.3954; 0.6462 0.8561 0.3948; 0.0824 0.9110 0.3325; 0.5887 0.4155 0.3324; 0.0803 0.4133 0.3045; 0.5856 0.9186 0.3042; 0.0819 0.9120 0.2414; 0.5834 0.4204 0.2414", "Zr": "0.6656 0.3323 0.7241; 0.6686 0.8315 0.6393; 0.4975 0.4996 0.5418; 0.5015 0.9987 0.4582; 0.3302 0.6668 0.3607; 0.3331 0.1659 0.2759", "Hf": "0.1660 0.8320 0.7220; 0.1675 0.3291 0.6399; 0.9986 0.0013 0.5411; 0.0004 0.4969 0.4589; 0.8314 0.1692 0.3601; 0.8327 0.6662 0.2780"}}, "notes_on_the_results": {"doubts": ["This film has left the phase that it was cut from, so its values are those of the lowest form that was found, and its energy for each area isn't that phase's surface energy. "]}, "run_times": ["a crystal's r²SCAN+rVV10 relaxation in VASP, with steps from PET-MAD, 6 runs (12 to 24 atoms): 246 to 776 s each on 16 vCPUs (AMD EPYC, Intel Xeon).", "a search of the faces with the learned potential PET-MAD, 2 runs (36 atoms): 181 to 476 s each on 16 vCPUs (Intel Xeon).", "a film's r²SCAN+rVV10 relaxation in VASP, with steps from PET-MAD, 6 runs (36 atoms): 486 to 2,264 s each on 16 vCPUs (AMD EPYC, Intel Xeon).", "relaxations with the learned potential PET-MAD, 2 runs (36 atoms): 46 to 50 s each on 8 vCPUs (AMD EPYC, Intel Xeon).", "a film's single points in VASP, in r²SCAN+rVV10, r²SCAN, PBEsol and the LDA, with Bader's charges by critic2 (36 atoms): 516 s on 16 vCPUs (AMD EPYC).", "a film's one-shot HSE06 single point in VASP, after one in r²SCAN+rVV10 (36 atoms): 377 s on 16 vCPUs (AMD EPYC).", "a film's HSE06 single point in VASP, after one in r²SCAN+rVV10 (36 atoms): 3,722 s on 32 vCPUs (AMD EPYC).", "a crystal's single points in VASP, in r²SCAN+rVV10, r²SCAN, PBEsol and the LDA, with Bader's charges by critic2 (12 atoms): 248 s on 8 vCPUs (AMD EPYC).", "a crystal's one-shot HSE06 single point in VASP, after one in r²SCAN+rVV10, 3 runs (12 atoms): 81 to 210 s each on 8 vCPUs (AMD EPYC, Intel Xeon).", "a crystal's HSE06 single point in VASP, after one in r²SCAN+rVV10 (12 atoms): 675 s on 16 vCPUs (Intel Xeon).", "a crystal's single points in VASP, in r²SCAN+rVV10, r²SCAN, PBEsol and the LDA, with Bader's charges by critic2, 2 runs (12 atoms): 173 to 322 s each on 16 vCPUs (AMD EPYC).", "a crystal's HSE06 single point in VASP, after one in r²SCAN+rVV10, 2 runs (12 atoms): 929 to 1,225 s each on 32 vCPUs (AMD EPYC)."]}